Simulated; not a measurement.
{"formula": "La2TeS2", "space_group": "P-3m1", "property": "refractive index and optical absorption", "method": {"name": "r²SCAN+rVV10 by independent particles, moved to HSE06's gap, without excitons, local fields, phonons or spin–orbit coupling", "program": "dft", "known_error": "In our tests on 54 crystals with direct gaps over 1.2 eV, it missed the refractive index measured below the gap by 3% on average, while Abbe numbers were about a quarter too high, and absorption near the edge was often only half the measured."}, "notes": ["If p, d or f levels of Te form a band edge, spin–orbit coupling mixes them, which can brighten a weak or forbidden transition, though not one that parity forbids, and can shrink the spread between polarisations. r²SCAN+rVV10 misplaces the f levels of La, so the transitions from or to them are unreliable.", "The onsets share the error of HSE06's gap. In our tests on 150 semiconductors to which it gave 1 to 4 eV, HSE06 missed the measured gap by 0.3 eV on average, and was up to about 1 eV too narrow in ionic ones.", "The remaining notes are on the crystal's structure and ground state.", "The gap in r²SCAN+rVV10 is typically 20 to 30% too narrow, by our tests."], "caution": "Some of these results are doubtful; see the notes after them.", "values": {"refractive_index_at_long_wavelengths": 2.55, "electronic_permittivity": 6.52, "refractive_index_at_589_nm": 2.74, "refractive_index_at_589_nm_by_polarisation": {"across c": 2.75, "along c": 2.72}, "birefringence_at_long_wavelengths": 0.026, "birefringence_at_589_nm": 0.034, "abbe_number": 11, "onset_of_direct_absorption_at_1_per_μm_eV": 3.24, "onset_above_band_gap_eV": 0.63, "onset_of_direct_absorption_at_10_per_μm_eV": 3.52, "direct_absorption_at_589_nm_per_μm": 0, "efficiency_of_an_ideal_solar_cell_0.5_μm_thick_by_direct_absorption_percent": 2.1}, "structure": {"cell": {"a": 4.72, "c": 7.802}, "sites": [["La", "2d", "1/3", "2/3", 0.2658], ["Te", "1a", 0, 0, 0], ["S", "2d", "1/3", "2/3", 0.6365]], "relaxed_in": "r²SCAN+rVV10", "starting_structure": "a guess, made by putting other elements into another crystal's structure, and relaxing or resizing it with learned potentials"}, "ground_state": {"method": "r²SCAN+rVV10", "program": "dft", "energy_above_hull_meV_per_atom": 0, "magnetic_order": "none"}, "notes_on_the_results": {"notes": ["Every transition is moved up by 0.58 eV, which makes the least direct gap 3.03 eV, as in HSE06. The band gap in HSE06 is 2.60 eV, and without phonons nothing is absorbed between the two.", "The transition across r²SCAN+rVV10's least direct gap, at Γ, is forbidden or nearly so: its Kane energy 2|p|²/m is under 0.01 eV. The first transition at that point whose mean Kane energy is 1 eV or more lies 0.16 eV higher.", "Some polarisation reaches 1 per μm at 3.22 eV, and at 3.35 eV all of them do, a spread of 0.14 eV. By axis, it is first reached at 3.22 eV across c and 3.35 eV along c.", "Up to 10 eV, the mean ε₂, smoothed, has peaks of 10 at 4.6 eV and 11 at 6.4 eV.", "Sunlight (AM1.5G) offers 5.0 mA/cm² above the band gap of 2.60 eV, of which a film 500 nm thick on a mirror, with no reflection at its front, absorbs 1.0 by direct transitions. With only the radiative loss of a perfect absorber with that gap, a film's efficiency would be 2.1%. With so indirect a gap a real film also absorbs with a phonon's help, as silicon does, and could be far more efficient.", "Spin–orbit coupling, which is left out, narrows the least direct gap by 0.13 eV, and may move the onsets by as much."]}, "run_times": {"this_property": ["HSE06 single point with band energies (5 atoms, 75 k-points, bands at 4 k-points): 13 s on 16 vCPUs (AMD EPYC).", "r²SCAN+rVV10 single point with independent-particle optics, 2 runs (5 atoms, 144 k-points): 12 s (1 k-point for the optics, 35 empty bands) and 3.0 min (52 empty bands) on 4 vCPUs (AMD EPYC).", "Together these used 16 vCPU-minutes."]}}